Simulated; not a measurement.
{"formula": "IrGe4", "space_group": "P3_121", "property": "surface energy and work function", "of": {"face": "(1 0 -1 1)", "terminations": ["Ge, with 2 Ge at 0.12 Å beneath it as cut", "4 Ge, with Ge at 1.15 Å beneath it as cut"]}, "method": {"name": "r²SCAN on a slab", "program": "dft", "known_error": "In our r²SCAN tests, work functions were 0.2 eV too low on average and up to 0.7 (37 faces of 16 crystals), and five elements' mean surface energies within 21% of measurement; compounds' are untested."}, "notes": ["The surface stress is rough: in our test on one face of a metal, it went from 0.8 to 1.9 N/m with the mesh and the thickness.", "The slab's two sides differ, so its energy and stress are their means, and any pair of numbers is in the order of the terminations.", "The slab is bare and stoichiometric. A learned potential (PET-OMat) chose its cut and starting positions, from which r²SCAN relaxed it, with its middle held. A reconstruction may have been missed, and no other thickness was tried.", "The values leave out spin–orbit coupling."], "structure": {"cell": {"a": 6.233, "c": 7.805}, "sites": [["Ir", "3a", 0.3172, 0, "1/3"], ["Ge", "3b", 0.0742, 0, "5/6"], ["Ge", "3b", 0.6156, 0, "5/6"], ["Ge", "6c", 0.2194, 0.4811, 0.9501]], "relaxed_in": "r²SCAN", "starting_structure": "a calculated one from the Materials Project", "slab": {"atoms": 45, "thickness_A": 13.3, "surface_cell": {"a": 6.23, "b": 9.99, "gamma": 71.8}}}, "values": {"mean_surface_energy_J_per_m2": 0.94, "work_function_eV": [4.61, 4.75], "mean_tensile_surface_stress_averaged_over_directions_N_per_m": 1.3, "outer_atoms_move_out_from_slab_middle_A": [{"Ge": -0.12}, {"Ge": {"least": -0.24, "greatest": 0.29}}]}, "ground_state": {"method": "r²SCAN", "program": "dft", "energy_above_hull_meV_per_atom": 38, "magnetic_order": "none"}, "notes_on_the_results": {"notes": ["The cut breaks 11.8 Ge–Ge (2.56 to 2.82 Å) and 6.8 Ir–Ge (2.53 to 2.59 Å) bonds per nm², besides 5.1 Ge–Ge (2.93 to 3.07 Å) contacts, for the two new faces together.", "Another cut of this face gives 0.97 J/m², as the mean of its two sides."]}, "run_times": {"this_property": ["The learned potential PET-OMat, first guess at the structure, which DFT may not use (15 atoms): 12 s on 4 vCPUs (AMD EPYC).", "The learned potential PET-OMat, screening and relaxations of candidate slabs, 3 runs (at most 112 atoms): from 79 s (1 face) to 5.6 min (12 faces) on 16 vCPUs (AMD EPYC), summing to 8.6 min.", "r²SCAN relaxation in a fixed cell, 6 runs (cell with vacuum): from 69 s (30 atoms, 36 k-points, 7 steps) to 3.5 min (60 atoms, 24 k-points, 6 steps) on 16 vCPUs, summing to 13 min.", "r²SCAN single point, 2 runs (45 atoms, 54 k-points, cell with vacuum): 7 s each on one H100 GPU.", "r²SCAN single point, 2 runs (15 atoms): 4.8 min (819 k-points) and 5.6 min (810 k-points) on 4 vCPUs (Intel Xeon 6975P-C).", "r²SCAN single point, 6 runs: from 29 s (15 atoms, 9×9×9 k-mesh) to 3.4 min (60 atoms, 54 k-points, cell with vacuum) on 16 vCPUs (AMD EPYC), summing to 8.8 min.", "Together these used 8.9 vCPU-hours and 13 s of an H100.", "These runs were for 6 cuts of its faces together."]}}